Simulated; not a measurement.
{"formula": "Cu3VTe4", "space_group": "P-43m", "property": "point defect", "of": {"defect": "Te vacancy"}, "method": {"name": "DD-RSH-CAM supercell at one k-point, with the atoms held where r²SCAN+rVV10 left them after a search in PBEsol, and corrected for its size", "program": "VASP 6.6.1, with our DFT code for the band gap and the permittivities, and pydefect 0.10.1 for the correction", "known_error": "Seven anion vacancies' levels were 0.2 eV from measured ones on average."}, "notes": ["Charges from +2 to 0 were calculated, in a supercell of 48 atoms whose images lie 10.1 Å apart. There, at one mean-value k-point, away from Γ, VASP relaxed seven defect structures with PBEsol, and then, with r²SCAN+rVV10, the best at each charge that the defect held. A relaxation stops, often at its first step in the second functional, once it is predicted to gain under 4 meV more in the first or 8 meV in the second, and that gain is counted. One that runs out of steps may have up to 50 meV left. The size correction (after Kumagai and Oba) uses a static permittivity of 11.4.", "The remaining notes are on the crystal's structure and ground state.", "r²SCAN+rVV10 puts Cu's and Ag's filled d levels too high, so such a compound's gap is typically 0.6 to 1.1 eV too narrow, and can close."], "caution": "Some of these results are doubtful; see the notes after them.", "structure": {"cell": {"a": 5.846}, "sites": [["Cu", "3c", 0, 0.5, 0.5], ["V", "1b", 0.5, 0.5, 0.5], ["Te", "4e", 0.2467, 0.2467, 0.2467]], "relaxed_in": "r²SCAN+rVV10", "starting_structure": "a calculated one from the Materials Project"}, "values": {"host_band_gap_eV": 1.14, "stable_charges": null, "transition_levels": null}, "ground_state": {"method": "r²SCAN+rVV10", "program": "our DFT code", "energy_above_hull_meV_per_atom": 0, "magnetic_order": "none"}, "notes_on_the_results": {"notes": ["VASP then ran DD-RSH-CAM on two of the defect's structures and on the perfect cell, with the atoms held. Those are the states that were stable in r²SCAN or might become so, and the hybrid hasn't tested any other charge. The valence-band top is the perfect cell's highest level, moved by r²SCAN's step from its k-point to the true top, and the gap of 1.1 eV is DD-RSH-CAM's by our DFT code. These values leave out spin–orbit coupling, which narrows the ground state's gap by 0.09 eV. DD-RSH-CAM's share of exact exchange falls from 100% at short range to 9% at long range, which is the inverse of the crystal's electronic permittivity, and is half way between at 0.4 Å. Where a band edge is made of d levels whose shell isn't full, DD-RSH-CAM's gap can be far too wide: by 1 to 3 eV in the monoxides from MnO to NiO (Liu et al., 2020, J. Phys.: Condens. Matter 32, 015502). In our tests it is 0.7 eV too wide in TiO₂, whose shell is empty, and in LiCoO₂, whose cobalt has no moment, it is 6.5 eV where HSE06 gives 4.2. In our tests DD-RSH-CAM gives Cu₂O its measured gap, but makes those of CuCl, CuBr and CuI 0.5 to 0.8 eV too wide.", "The study in r²SCAN has these doubts. A separate search, for the crystal's doping limits, found this defect lower, with a formation energy at the valence-band top of 3.96 eV at a charge of −1. So which charges are stable isn't settled, nor is any level or energy that this undercuts. The hybrid ran only on its structures, so a level beside a charge of −1 isn't settled here either.", "The defect seems to be neutral at every Fermi level, with no level found in the gap. No positive state was found to be stable in the gap. No negative state was found to be stable in the gap.", "Counting from the valence-band top, the study from r²SCAN+rVV10's energies, in HSE06's gap of 1.1 eV, has (+1/0) at 0.64 eV. That puts (+1/0) 0.46 eV below HSE06's conduction-band bottom.", "At a charge of 0, its 3 nearest Cu (at first 2.54 Å away) move about 0.65 Å inwards, and its nearest V (at first 2.56 Å away) moves about 0.2 Å outwards.", "In DD-RSH-CAM some of the charge is in a band at a charge of +1, so that state is left out.", "At a charge of 0, DD-RSH-CAM leaves a force of 1.2 eV/Å, net of any in the perfect cell, on an atom, so that state might gain up to some tenths of an eV by relaxing.", "No run was made at a negative charge, since the search stops where PBEsol shows no level of the defect's own for more electrons, so such a state isn't ruled out.", "These further numbers aren't settled. A state at a charge of +1 isn't counted, since some of the charge is in a band. If it is counted, then by DD-RSH-CAM's own states, at +1 and 0, the charge is +1 throughout the gap. The energy of so spread a hole depends on the cell. At its one k-point, the perfect crystal's highest filled level lies 0.12 eV below the valence-band top, and the hole gains up to 0.17 eV by exchange with itself."]}, "run_times": {"this_property": ["Our DFT code, r²SCAN DFPT permittivity and Born charges with their ground state (8 atoms, 108 k-points, further k-points of its own for the field's response): 46 s on 4 vCPUs (Intel Xeon 6975P-C).", "Our DFT code, RPA@r²SCAN dielectric matrix at one q-point with its ground state (8 atoms, 4 k-points, 833 empty bands, 150 eV screening cutoff): 11 s on 16 vCPUs (AMD EPYC).", "Our DFT code, DD-RSH-CAM single point, 2 runs (8 atoms, 5×5×5 k-mesh): 59 to 61 s each on 16 vCPUs (AMD EPYC).", "Our DFT code, DD-RSH-CAM's screened stand-in single point with band energies (8 atoms, 5×5×5 k-mesh, bands at 4 k-points): 1.7 min on 16 vCPUs (AMD EPYC).", "Our DFT code, r²SCAN single point, 2 runs (8 atoms): 5 s (54 k-points) and 9 s (256 k-points) on 4 vCPUs (Intel Xeon).", "Our DFT code, r²SCAN single point with band energies (8 atoms, 108 k-points, bands at 51 k-points): 8 s on 16 vCPUs (Intel Xeon).", "Our DFT code, r²SCAN single point with band energies, 2 runs (8 atoms): 7 s (108 k-points, bands at 44 k-points) and 7 s (5×5×5 k-mesh, bands at 4 k-points) on 4 vCPUs.", "Our DFT code, HSE06 single point with band energies (8 atoms, 5×5×5 k-mesh, bands at 4 k-points): 96 s on 16 vCPUs (AMD EPYC).", "Our DFT code, HSE06 single point (8 atoms, 5×5×5 k-mesh): 23 s on 16 vCPUs (AMD EPYC).", "Our DFT code, r²SCAN DFPT Γ-point phonons, permittivity and Born charges with their ground state (8 atoms, 108 k-points, further k-points of its own for the field's response): 1.8 min on 4 vCPUs (Intel Xeon 6975P-C).", "pydefect, finite-size charge corrections, 8 runs: 2 to 3 s each on 4 vCPUs (AMD EPYC), summing to 17 s.", "Its runs, timed or not, include those on the perfect crystal, and the semilocal search for the defect's structures."]}}